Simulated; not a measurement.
{"formula": "ScI2Cl", "space_group": "C2/m", "property": "Bader charges", "method": {"name": "r²SCAN+rVV10, with Bader's analysis of the density", "program": "our DFT code", "known_error": "In our tests on over 100 crystals, our DFT code's and VASP's mean charges of an element differed by 0.01 e in the median, and by about 0.3 e at most, in perchlorates, where our DFT code's match a calculation with all the electrons."}, "notes": ["A Bader charge is not an oxidation state: in a salt it's usually smaller, and in an alloy it also counts how the atoms share the space.", "Our own script averages the atoms' charges, and gives any maximum of the density on a bond between two like atoms of a non-metal or metalloid to those atoms.", "The values leave out spin–orbit coupling.", "The remaining notes are on the crystal's structure and ground state.", "The gap of a halide in r²SCAN+rVV10 is typically 25 to 35% too narrow, by our tests.", "With spin–orbit coupling a gap in r²SCAN+rVV10 is usually too narrow, so it needn't be nearer the real one than the gap without."], "values": {"mean_charges_e": {"Sc": 1.87, "I": -0.59, "Cl": -0.7}, "mean_basin_volumes_Å3": {"Sc": 10.7, "I": 47.4, "Cl": 32.6}}, "structure": {"cell": {"a": 7.13, "b": 11.706, "c": 7.163, "beta": 108.24}, "sites": [["Sc", "4g", 0, 0.1588, 0], ["I", "8j", 0.2488, 0.1716, 0.7532], ["Cl", "4i", 0.1934, 0, 0.2057]], "relaxed_in": "r²SCAN+rVV10", "starting_structure": "a calculated one, made by putting other elements into a structure from the Materials Project or the Crystallography Open Database and relaxing it with the learned potential PET-OMat"}, "ground_state": {"method": "r²SCAN+rVV10", "program": "our DFT code", "energy_above_hull_meV_per_atom": 21, "magnetic_order": "none"}, "notes_on_the_results": {"notes": ["The basins leave out 3% of the cell, where the density is under 0.001 electrons per bohr³."]}, "run_times": {"this_property": ["Our DFT code, r²SCAN+rVV10 single point with Bader charges (8 atoms, 160 k-points): 56 s on 4 vCPUs (Intel Xeon)."]}}